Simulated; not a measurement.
{"property": "capture of carriers at a defect's level", "host": "Hf₀.₅Zr₀.₅O₂ in hafnia's polar orthorhombic form, with Hf and Zr in alternate (001) planes", "formula": "HfZrO4", "space_group": "Pc", "defect": "a vacancy of O next to a vacancy of O", "symbol": "v_O–v_O", "level": "(+1/0)", "lies_on": "site 4 of O's 4 kinds (2 Hf and 2 Zr at a mean 2.19 Å in the crystal) and site 4 of O's 4 kinds (2 Hf and 2 Zr at a mean 2.19 Å in the crystal)", "series": ["Capture at the levels of v_O–v_O in Hf₀.₅Zr₀.₅O₂ in hafnia's polar orthorhombic form, with Hf and Zr in alternate (001) planes", "Capture at the (+1/0) level of v_O in Hf₀.₅Zr₀.₅O₂ in hafnia's polar orthorhombic form, with Hf and Zr in alternate (001) planes, alone and with a neighbouring defect"], "method": "Every value is calculated by DFT, and not measured, in our plane-wave PAW DFT code. Each is under its method's name: the screened hybrid HSE06; DD-r²SCAN, which is r²SCAN with a share of 1/ε∞ = 0.205 of unscreened exact exchange; the middle-range hybrid HISS; or plain r²SCAN, whose gap is too narrow. The cell has 144 sites, on r²SCAN's lattice, with one mean-value k-point and smooth cutoffs centred on 510 eV (HSE06 and HISS) and 540 eV (DD-r²SCAN and r²SCAN). Each charge's start came from a search of many sites, shapes and spins in r²SCAN and HSE06, on an earlier build. HSE06 relaxed those starts. To find two states that a downhill path joins, one charge's structure is then given the other charge and relaxed. Each method relaxed both states at those spins, and followed each along the line through the minima, with closed shells kept unpolarised. Lower electronic states were searched for at both minima's structures, and not at the other points. The points take a looser SCF tolerance than the default, which moved a test's energy by under 0.2 meV. Where the carrier leaves its orbital on the defect, the difference of the two curves is extended as a straight line. Levels have Kumagai and Oba's correction (Phys. Rev. B 89, 195205), and count from that method's own band edges. The ions beyond the cell are added, as a second vibration that a point charge displaces, to the relaxation energies, Huang–Rhys factors, light, barriers and cross-sections. Cross-sections follow Alkauskas, Yan and Van de Walle (Phys. Rev. B 90, 075202), on each method's anharmonic curves. All take HSE06's electron–phonon coupling with the bands within 26 meV of the edge, uncorrected for the cell's charge, and a point charge's Sommerfeld factor at HSE06's harmonic mean mass. That analysis is by our own code. There is no spin–orbit coupling, dispersion term, vibrational entropy or narrowing of the gap by vibrations.", "lab_check": {"result": "This kind missed most of the marks that were set before it was compared with measurements. Only its levels passed. The figures are HSE06's, mostly for Si, Ge and GaN, and no gate oxide or silicon nitride was checked.", "levels": "Passed in HSE06 and DD-r²SCAN, and missed in the other two. 55 of 57 were found, and missed by 0.13 eV on average (10% of the gap), and by up to 0.67. DD-r²SCAN's missed by 0.13, HISS's by 0.18 and r²SCAN's by 0.28. Differences within a host missed by 0.14 eV, which is 90% of their mean size, though those over 0.2 eV had the right sign in 93% of pairs. The only three in oxides (Ga₂O₃ and ZnO) were all about 0.4 eV too shallow (34 to 71% of their depth). HSE06's gaps of GaN and AlN are 8% too narrow, and the other hybrids' 5 to 16% too wide. Oxides' gaps may be further off.", "relaxation_energies": "Missed. 20 were too large by 0.17 eV on average (53% of the measured mean), as an offset and not a factor, and the other hybrids' were larger still. In GaN about 0.07 eV of that comes from how the measured ones are defined. Changes within a host were good to 28%, and those over 0.1 eV had the right sign in 96% of pairs. Ten phonon energies were 37% too low, largely as they leave out the ions beyond the cell.", "light": "Missed. All 16 energies were too low, by 0.45 eV on average (17%; DD-r²SCAN's missed by 12% and HISS's by 11%) and by up to 1.3 in ZnO, though changes over 0.2 eV within a host all had the right sign. Ten widths in GaN were within 11% on average, but their order was unreliable.", "cross_sections": "Missed badly. 30 of 44 got a value. The 16 that release under three times their relaxation energy were off by a median factor of 10, and by up to 10⁵. The other 14 were off by a median factor of about 6,000, and by up to 10¹⁰ or more, nearly all too low, as were all 7 at attractive centres.", "barriers": "Missed. The cross-sections' own had a value for only 11, which missed by 0.02 eV on average, or as much as their size. Of the 16 classical barriers on the curves, 8 were under 0.1 eV, and the rest were 0.12 to 2.3 eV. So a high barrier or a small cross-section here doesn't show that the real capture is slow."}, "known_error": "A random sample, of 69 levels of 25 defects, was repeated in HSE06 in a cell about twice as large, at one k-point. In gaps over 2 eV the levels moved by 0.3% of the gap on average, the relaxation energies by 1.5% of their mean and the barriers by 5% of theirs. In narrower gaps those were 1.3%, 7% and 27%, the last mostly in a few cases. Cross-sections typically moved under twofold, but at worst by over 10⁵ (in Ge). By the later, fuller set of those repeats, about one in nine distances between the minima, and one in seven Huang–Rhys factors, moved by 10% or more. Searching 26 crossings in all coordinates changed their barriers by about 20% of their mean, and lowered 5 by over 0.1 eV. In a small cell, VASP's HSE06 repeated 172 sums of the two relaxation energies to 0.3% of their mean in the wider gaps, and to 0.5% in the narrower. In one more it ended in another electronic state, and was 55% higher. A barrier that rests on an extended curve is rough. Searching 61 defects again, with three times the random moves, found a lower state at 7 of their 183 stable charges (4%).", "definitions": "Q is the mass-weighted distance along the straight line from the higher charge's minimum (x = 0) to the lower's (x = 1). A charge's relaxation energy is its energy at the other's structure above its own minimum. Its phonon energy is from the cell's curvature along Q about that minimum, and its Huang–Rhys factor counts the phonons in its relaxation. A barrier on the curves is the least classical energy at which the two states meet, with the carrier at its band's edge. Tunnelling or a crossing off the line can make a real activation energy far lower, and a repulsive centre's field adds to it. Marcus's is (released − λ)²/4λ, for the mean relaxation energy λ, where the two are within twofold. A capture is inverted if it releases more than the final charge's relaxation energy. Light's energies are vertical ones, between the level and that band's edge. They're given where they lie in the gap and both charges keep the carrier on the defect, and don't show that it glows. A width is at half height, for a Gaussian. It takes one vibration along the line for all those in the cell, and so is narrower than they would give wherever soft and stiff ones both take part. A cross-section is for direct capture by many phonons alone, into one final structure, and is the coefficient over √(3kT/m), with the density-of-states mass. It leaves out capture through excited or hydrogen-like states, other vibrations, Auger capture and light, so a real one can be far larger. The carrier is taken to be in its band, though many oxides trap holes by themselves. A host's atom between the sites, with an empty site beside it, has sometimes just swung aside by about 1 Å, with its bonds whole. A small v is a vacancy.", "notes_with_values_in_HSE06_unless_they_name_another_method": ["In this host HSE06 traps a hole with no defect, about 0.35 eV from its band's edge. So a defect binds one only by as much as its level is deeper than that.", "Some of these results are doubtful; see the notes after them."], "band_gap_eV": {"HSE06": 5.62, "DD-r²SCAN": 6.33, "HISS": 6.49, "r²SCAN": 4.47}, "level_above_valence_band_eV": {"HSE06": 3.88, "DD-r²SCAN": 4.31, "HISS": 4.55, "r²SCAN": 3.11}, "distance_between_the_minima_u½Å": {"HSE06": 2.72, "DD-r²SCAN": 2.7, "HISS": 2.72, "r²SCAN": 2.66}, "longest_move_of_an_atom_Å": {"HSE06": 0.14, "DD-r²SCAN": 0.14, "HISS": 0.14, "r²SCAN": 0.14}, "part_of_each_relaxation_energy_from_ions_beyond_the_cell_eV": 0.29, "states": [{"charge": 1, "net_spin_μB": 1, "structure_in_HSE06": "A 4-fold site of O is empty. A 4-fold site of O is empty. The two empty sites are 2.66 Å apart.", "relaxation_energy_eV": {"HSE06": 0.76, "DD-r²SCAN": 0.77, "HISS": 0.81, "r²SCAN": 0.71}, "phonon_energy_meV": {"HSE06": 23, "DD-r²SCAN": 24, "HISS": 25, "r²SCAN": 23}, "Huang_Rhys_factor": {"HSE06": 24.0, "DD-r²SCAN": 24.0, "HISS": 25.0, "r²SCAN": 22.0}}, {"charge": 0, "net_spin_μB": 0, "structure_in_HSE06": "A 4-fold site of O is empty. A 4-fold site of O is empty. The two empty sites are 2.66 Å apart.", "relaxation_energy_eV": {"HSE06": 0.8, "DD-r²SCAN": 0.81, "HISS": 0.85, "r²SCAN": 0.74}, "phonon_energy_meV": {"HSE06": 25, "DD-r²SCAN": 25, "HISS": 26, "r²SCAN": 24}, "Huang_Rhys_factor": {"HSE06": 24.0, "DD-r²SCAN": 24.0, "HISS": 25.0, "r²SCAN": 22.0}}], "electron_capture": {"reaction": "v_O–v_O(+1) + e⁻ → v_O–v_O(0)", "centre": "attractive", "energy_released_eV": {"HSE06": 1.74, "DD-r²SCAN": 2.02, "HISS": 1.94, "r²SCAN": 1.36}, "Marcus's_barrier_eV": {"HSE06": 0.3, "DD-r²SCAN": 0.48, "HISS": 0.37, "r²SCAN": 0.14}, "emitted_light_eV": {"HSE06": 0.94, "DD-r²SCAN": 1.2, "HISS": 1.09, "r²SCAN": 0.62}, "its_width_at_0_K_eV": {"HSE06": 0.44, "DD-r²SCAN": 0.45, "HISS": 0.46, "r²SCAN": 0.43}, "absorbed_light_that_frees_the_carrier_eV": {"HSE06": 2.5, "DD-r²SCAN": 2.78, "HISS": 2.75, "r²SCAN": 2.07}, "doubts_on_the_cross_section": "An attractive centre often captures much faster through its hydrogen-like states.", "direct_multiphonon_cross_section_at_300_K_cm²": {"HSE06": 1.1e-16, "DD-r²SCAN": 3e-18, "HISS": 2e-17, "r²SCAN": 3.2e-15}, "its_range_among_the_hybrids_in_decades": 1.6, "in_HSE06": {"coupling_eV_per_u½Å": 0.018, "coupling_taken_at": "v_O–v_O(0)", "Sommerfeld_factor_at_300_K": 9.2, "coefficient_at_300_K_cm³_per_s": 9.4e-10, "cross_section_cm²": {"150 K": 5.7e-17, "450 K": 2.4e-16}, "its_activation_energy_near_300_K_eV": 0.04}}, "hole_capture": {"reaction": "v_O–v_O(0) + h⁺ → v_O–v_O(+1)", "centre": "neutral", "energy_released_eV": {"HSE06": 3.88, "DD-r²SCAN": 4.31, "HISS": 4.55, "r²SCAN": 3.11}, "barrier_rests_on_an_extended_curve_in": "HSE06, DD-r²SCAN, HISS and r²SCAN", "barrier_on_the_curves_eV": {"HSE06": "over 2.5", "DD-r²SCAN": "over 2.5", "HISS": "over 2.5", "r²SCAN": "over 2.5"}, "Marcus's_barrier_eV": {"HSE06": "over 2.5", "DD-r²SCAN": "over 2.5", "HISS": "over 2.5", "r²SCAN": 1.94}, "emitted_light_eV": {"HSE06": 3.12, "DD-r²SCAN": 3.55, "HISS": 3.74, "r²SCAN": 2.4}, "its_width_at_0_K_eV": {"HSE06": 0.43, "DD-r²SCAN": 0.43, "HISS": 0.44, "r²SCAN": 0.42}, "absorbed_light_that_frees_the_carrier_eV": {"HSE06": 4.68, "DD-r²SCAN": 5.13, "HISS": 5.4, "r²SCAN": 3.85}, "doubts_on_the_cross_section": "In HSE06 the capture releases over three times its relaxation energy, where one vibration gives far too little, and other routes usually take over.", "direct_multiphonon_cross_section_at_300_K_cm²": {"HSE06": "under 1e-24", "DD-r²SCAN": "under 1e-24", "HISS": "under 1e-24", "r²SCAN": "under 1e-24"}, "in_HSE06": {"coupling_eV_per_u½Å": 0.011, "coupling_taken_at": "v_O–v_O(+1)", "Sommerfeld_factor_at_300_K": 1.0}}, "agreement_between_methods": {"the_level_lies": {"in the gap's upper half": "HSE06, DD-r²SCAN, HISS and r²SCAN"}, "the_lower_barrier_on_the_curves_is": {"the electron's": "HSE06, DD-r²SCAN, HISS and r²SCAN"}, "the_electron's_capture_is": {"inverted": "HSE06, DD-r²SCAN, HISS and r²SCAN"}, "the_hole's_capture_is": {"inverted": "HSE06, DD-r²SCAN, HISS and r²SCAN"}, "range_of_λ_among_the_hybrids_as_percent_of_its_mean": 6}, "atoms_in_HSE06": {"orbital_that_takes_the_carrier": "By Löwdin's projections at x = 0.5 and one k-point, which can make like atoms differ, it has 25% on Zr2 (mostly d), 17% on Hf2 (mostly d), 12% on Hf3 (mostly d), 10% on Zr3 (mostly d), 10% on Zr1 (mostly d) and 6% on Hf1 (mostly d), and 3% on the half of the atoms that is furthest from the defect.", "bonds_and_near_distances_that_change_most_Å_from_+1_to_0": ["Zr2–Hf2 3.632 → 3.438", "Zr2–Zr3 3.759 → 3.592", "Hf3–Hf2 3.666 → 3.518", "Zr2–O10 2.124 → 2.218", "O5–Zr4 2.443 → 2.353", "O9–Hf2 2.074 → 2.146", "Zr3–O12 2.066 → 2.135", "Hf3–O11 2.002 → 2.054", "O2–Hf4 2.325 → 2.286"], "shortest_distances_between_a_vacancy's_neighbours_Å": ["Hf–Zr 3.39 → 3.39 (3.42 in the perfect crystal)", "Zr–Hf 3.52 → 3.38 (3.42 in the perfect crystal)", "Hf–Zr 3.47 → 3.43 (3.48 in the perfect crystal)", "Hf–Hf 3.52 → 3.51 (3.53 in the perfect crystal)", "Zr–Hf 3.63 → 3.44 (3.48 in the perfect crystal)", "Zr–Zr 3.59 → 3.54 (3.54 in the perfect crystal)"], "columns": "atom | place at x = 0, in Å from the defect's middle | move to x = 1, in Å | moments at x = 0 and 1, in μB | Bader charges likewise", "nearest_atoms": ["Hf1 | 2.69 -1.18 -1.27 | -0.01 0.01 0.01 | 0.04 0.00 | 2.57 2.54", "Zr1 | 2.39 1.19 1.25 | -0.01 -0.01 -0.01 | 0.10 0.00 | 2.17 2.09", "Hf2 | 0.13 1.22 -1.27 | -0.06 -0.06 0.03 | 0.18 0.00 | 2.31 2.28", "Zr2 | -0.21 -1.28 1.34 | -0.04 0.10 -0.09 | 0.24 0.00 | 2.21 1.90", "Hf3 | -2.59 -1.24 -1.26 | 0.04 0.05 0.02 | 0.12 0.00 | 2.69 2.60", "O1 | -1.51 0.21 -2.35 | 0.00 0.00 -0.07 | 0.02 0.00 | -1.42 -1.41", "Zr3 | -2.96 1.28 1.38 | 0.04 -0.06 -0.07 | 0.09 0.00 | 2.69 2.61", "O2 | -1.53 0.16 2.44 | 0.01 0.01 0.04 | 0.02 0.00 | -1.42 -1.41", "O3 | 1.13 -0.20 -2.44 | -0.01 -0.01 0.01 | 0.00 0.00 | -1.41 -1.41", "O4 | -2.01 -2.12 0.55 | -0.03 -0.03 0.01 | 0.03 0.00 | -1.40 -1.39", "O5 | -3.79 -0.09 0.02 | -0.08 -0.05 -0.01 | 0.01 0.00 | -1.41 -1.41", "O6 | 1.13 -0.17 2.48 | 0.00 -0.01 0.00 | 0.00 0.00 | -1.41 -1.41", "O7 | 0.59 2.13 0.54 | -0.02 -0.01 0.03 | 0.01 0.00 | -1.40 -1.40", "O8 | 3.92 0.18 0.00 | 0.01 0.00 0.00 | 0.01 0.00 | -1.40 -1.40", "O9 | 1.80 2.21 -2.00 | 0.00 -0.01 0.01 | 0.01 0.00 | -1.37 -1.38", "O10 | -0.84 -2.19 3.15 | 0.00 0.00 -0.02 | 0.01 0.00 | -1.37 -1.38", "Hf4 | 0.08 1.18 3.77 | 0.00 -0.01 0.00 | 0.00 0.00 | 2.79 2.78", "O11 | -3.47 -2.88 -2.00 | 0.01 0.00 0.03 | 0.01 0.00 | -1.36 -1.37", "O12 | -3.51 2.22 3.14 | 0.03 -0.02 -0.01 | 0.00 0.00 | -1.37 -1.38", "Zr4 | -5.53 -1.20 1.32 | 0.00 0.01 -0.01 | 0.00 0.00 | 2.74 2.74"]}, "curves_in_HSE06": {"columns": "x | Q in u½Å | the cell's energy in eV above its own minimum, of v_O–v_O(+1) | of v_O–v_O(0). Brackets mark a point that the curve leaves out, as one charge's electrons are changing their state there or before it, and a dash one that wasn't obtained.", "points": ["-2.34 | -6.37 | 2.592 | –", "-1.71 | -4.65 | 1.397 | (3.128)", "-1.11 | -3.03 | 0.597 | 2.065", "-0.54 | -1.46 | 0.140 | 1.161", "0.00 | 0.00 | 0.000 | 0.516", "0.25 | 0.68 | 0.030 | 0.296", "0.50 | 1.36 | 0.119 | 0.134", "0.75 | 2.04 | 0.267 | 0.034", "1.00 | 2.72 | 0.471 | 0.000", "1.51 | 4.10 | 1.056 | 0.149", "2.01 | 5.47 | (1.879) | 0.613", "2.51 | 6.82 | (2.987) | 1.412", "3.02 | 8.21 | – | 2.613"]}, "host_crystal": {"primitive_cell_Å": ["0.0000 5.0511 0.0000", "-0.0077 0.0000 5.0781", "5.2654 0.0000 -0.0080"], "supercell_matrix": [[-2, 1, -1], [1, -2, -1], [-1, -2, 1]], "nearest_image_Å": 12.5, "means_over_directions_in_r²SCAN": {"optical_permittivity": 4.88, "static_permittivity": 23.6, "mean_longitudinal_optical_phonon_meV": 83}, "masses_of_one_band_and_valley_in_HSE06": {"electron": {"density_of_states": 1.8, "harmonic_mean": 1.8}, "hole": {"density_of_states": 2.5, "harmonic_mean": 1.7}}}, "notes_on_the_results": {"notes_with_values_in_HSE06_unless_they_name_another_method": ["This v_O–v_O(+1) lies 0.04 eV above the lowest that was found at that charge, which lies on site 1 of O's 4 kinds (1 Hf and 2 Zr at a mean 2.11 Å in the crystal) and site 3 of O's 4 kinds (2 Hf and 2 Zr at a mean 2.19 Å in the crystal). The level between the two charges' lowest states, which needs a change of site, is at 3.91 eV from the valence band's edge.", "When the lowest v_O–v_O(+1) was given an electron, it relaxed to a state 0.19 eV above the lowest v_O–v_O(0), which lies on site 4 of O's 4 kinds (2 Hf and 2 Zr at a mean 2.19 Å in the crystal) and site 4 of O's 4 kinds (2 Hf and 2 Zr at a mean 2.19 Å in the crystal)."]}, "run_times": ["HSE06 relaxation and search for lower electronic states in our DFT code, 4 runs (142 atoms): 29 to 47 s each on one H100.", "HSE06 in our DFT code: both charges' relaxations, the points of both curves, and the searches for lower electronic states (142 atoms): 275 s on one H100.", "HSE06 relaxation of the perfect supercell, and band edges in the primitive cell, in our DFT code (144 atoms): 24 s on one H200.", "HSE06 electron–phonon couplings with the band edges in our DFT code (142 atoms): 151 s on one H100.", "DD-r²SCAN in our DFT code: both charges' relaxations, the points of both curves, and the searches for lower electronic states (142 atoms): 347 s on one H100.", "DD-r²SCAN relaxation of the perfect supercell, and band edges in the primitive cell, in our DFT code (144 atoms): 24 s on one H200.", "HISS in our DFT code: both charges' relaxations, the points of both curves, and the searches for lower electronic states (142 atoms): 280 s on one H100.", "HISS relaxation of the perfect supercell, and band edges in the primitive cell, in our DFT code (144 atoms): 34 s on one H200.", "r²SCAN in our DFT code: both charges' relaxations, the points of both curves, and the searches for lower electronic states (142 atoms): 1,263 s on 32 vCPUs (AMD EPYC 9755).", "r²SCAN relaxation of the perfect supercell, and band edges in the primitive cell, in our DFT code (144 atoms): 17 s on 32 vCPUs (AMD EPYC)."]}